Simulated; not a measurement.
{"formula": "LiCrS2", "space_group": "P-3m1", "property": "electric field gradients and quadrupole couplings", "method": {"name": "r²SCAN", "program": "dft", "known_error": "In our tests on 74 crystals, none a known magnet or with a U, 83 quadrupole couplings lay typically 10% from the measured ones, but small ones can be far off, and in four salts with nearly degenerate d orbitals Fe's Mössbauer splittings were mostly 1.6 to 3 times too large."}, "notes": ["The gradients are for atoms at rest. Vzz is the tensor's principal value of largest size. A coupling is the size of eQVzz/h, for the isotope's tabulated quadrupole moment Q (Stone, IAEA, INDC(NDS)-0833, 2021).", "The remaining notes are on the crystal's structure and ground state.", "r²SCAN can choose the wrong magnetic order, or give one to a crystal that really has none."], "caution": "The crystal's structure or ground state is in some doubt; see the notes after the results.", "values": {"sites": {"Li": {"Vzz_1e21_V_per_m2": -0.013, "asymmetry": 0.01, "Vzz_axis": "at 39° to its shortest bond (to S)", "isotope": "7Li", "quadrupole_coupling_size_MHz": 0.012, "highest_NQR_line_MHz": 0.006}, "Cr": {"Vzz_1e21_V_per_m2": 0.34, "asymmetry": 0.4, "isotope": "53Cr", "quadrupole_coupling_size_MHz": 1.24, "highest_NQR_line_MHz": 0.636}, "S": {"Vzz_1e21_V_per_m2": -1.6, "asymmetry": 0.02, "isotope": "33S", "quadrupole_coupling_size_MHz": 2.69, "highest_NQR_line_MHz": 1.34}}}, "structure": {"cell": {"a": 3.479, "c": 6.01}, "sites": [["Li", "1a", 0, 0, 0], ["Cr", "1b", 0, 0, 0.5], ["S", "2d", "1/3", "2/3", 0.2762]], "relaxed_in": "r²SCAN", "starting_structure": "a measured one from the Crystallography Open Database"}, "ground_state": {"method": "r²SCAN", "program": "dft", "energy_above_hull_meV_per_atom": 0, "magnetic_order": "antiferromagnetic"}, "notes_on_the_results": {"notes": ["The gradients are those of the magnetic state, whose order, uneven filling of the orbitals or slight distortion can give a site a gradient or an asymmetry that the structure's symmetry forbids. Where it makes a site's atoms differ, the largest is given. Vzz runs from −1.60 to −1.29 at S. An NQR line leaves out the hyperfine field of that order, which would split it.", "The remaining notes are on the crystal's structure and ground state.", "In its magnetic order, a distortion strains the crystal by up to 0.5% and shifts atoms by up to 0.03 Å, which is averaged out in the structure that is given.", "Without a U, the gap in r²SCAN of a compound with moments on an open d shell can be several times too narrow."]}, "run_times": {"this_property": ["r²SCAN single point with electric field gradients (16 atoms, 288 k-points, spin-polarised): 14 s on 16 vCPUs (AMD EPYC)."]}}